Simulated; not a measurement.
{"formula": "LuNpON", "space_group": "Pmma", "property": "orbital make-up of the electronic states", "method": {"name": "r²SCAN, with Löwdin's projections of the states", "program": "our DFT code", "known_error": "In our tests on 61 crystals, our DFT code and VASP agreed within 0.05 eV on a centre and 1 point on a share nine times in ten, but another choice of orbitals often changes a share by 10 to 60% of itself, and typically moves a centre by 0.1 eV, or by 0.3 for an early metal's d and 0.7 for a metal's p."}, "notes": ["Our DFT code projects the states on free atoms' orbitals, made orthogonal by Löwdin's method, and our own script averages over energy, so counts and shares are approximate.", "A shell's centre is the mean energy of the middle 80% of its filled states, over all its element's atoms, and its marks are the means around their 10% and 90% points. Its count includes its share of the bonds, so a formally empty shell has one too.", "What a shell has below the lowest energy that is counted, as in the 2s bands of N, O and F, is left out, so its count can be short.", "Energies are from the Fermi level, and states are counted down to −12 eV. A shell may have gaps between its marks, so its centre is a mean and needn't be a level. Weight in a distant band can pull a mark far out, and the centre too.", "In reality the 5f states of Np are much changed by spin–orbit coupling and by correlation, which are left out, so their figures are only a rough guide.", "Densities of states are of both spins, and are converged to about 5%, except beside narrow peaks and in dips. Those at the Fermi level are averaged over about 0.1 eV, so beside a steep edge they take in its tail.", "The rest of the states lies in shells that aren't named, such as most elements' outer s, or in no orbital, as between the atoms. Most metals' empty p shells aren't projected on, so their neighbours' counts and shares take in part of that weight.", "The d shells of Lu and Np are wide enough to take in part of the neighbours' states, so their weight in the filled states and at the Fermi level can be too high.", "r²SCAN puts Lu's filled 4f levels too high, so their centre is too shallow.", "These states are calculated without spin–orbit coupling, which would split Lu 4f.", "The remaining notes are on the crystal's structure and ground state.", "A partly filled 5f shell has several states in r²SCAN, and a calculation can end in one that is up to 0.1 eV per atom above the lowest, with another gap and another ranking of the magnetic orders. In our tests, r²SCAN's volumes for metals with moments on uranium, plutonium or americium ran from 6% too small to 15% too large.", "The ground state's moments on neptunium are the spins alone, without the orbital moments that spin–orbit coupling brings. The real moments on neptunium, and their order, may be quite different, and in many such metals they vanish.", "Spin–orbit coupling, which is left out, splits the 5f bands of neptunium, and DFT can miss strong correlation in them, so the real states at the Fermi level may be quite different.", "r²SCAN can give a metal moments that are too large, or that the real one lacks, and can choose the wrong order."], "caution": "The crystal's structure or ground state is in some doubt; see the notes after the results.", "structure": {"cell": {"a": 4.897, "b": 3.945, "c": 6.94}, "sites": [["Lu", "2e", 0.25, 0, 0.1617], ["Np", "2f", 0.25, 0.5, 0.6553], ["O", "2f", 0.25, 0.5, 0.2909], ["N", "2e", 0.25, 0, 0.8423]], "relaxed_in": "r²SCAN", "starting_structure": "a calculated one from the Open Quantum Materials Database"}, "values": {"filled_shells": {"Lu 5d": {"electrons_per_atom": 1.4, "centre_eV": -3.9, "lower_mark_eV": -6.4, "upper_mark_eV": -0.5}, "Lu 4f": {"electrons_per_atom": 14.0, "centre_eV": -4.74, "lower_mark_eV": -5.0, "upper_mark_eV": -4.5}, "Np 6d": {"electrons_per_atom": 1.7, "centre_eV": -3.3, "lower_mark_eV": -6.4, "upper_mark_eV": -0.2}, "Np 5f": {"electrons_per_atom": 4.1, "centre_eV": -0.71, "lower_mark_eV": -2.4, "upper_mark_eV": -0.3}, "O 2p": {"electrons_per_atom": 4.8, "centre_eV": -5.89, "lower_mark_eV": -6.7, "upper_mark_eV": -4.3}, "N 2p": {"electrons_per_atom": 4.0, "centre_eV": -3.75, "lower_mark_eV": -5.0, "upper_mark_eV": -2.9}}, "states_at_the_fermi_level_per_eV_per_atom": 0.18, "mean_states_per_eV_per_atom_in_ranges_from_the_fermi_level": {"−1.5 to 0 eV": 0.83, "−0.3 to 0 eV": 0.74, "0 to 0.3 eV": 0.11, "0 to 1.5 eV": 0.59}, "shares_at_the_fermi_level_percent": {"Np 5f": 35, "Np 6d": 33, "Lu 5d": 14, "O 2p": 5, "N 2p": 4, "the rest": 8}, "states_at_the_fermi_level_per_eV_per_atom_of_its_element": {"Lu 5d": 0.11, "Lu 4f": 0.002, "Np 6d": 0.24, "Np 5f": 0.25, "O 2p": 0.034, "N 2p": 0.029}}, "ground_state": {"method": "r²SCAN", "program": "our DFT code", "energy_above_hull_meV_per_atom": null, "magnetic_order": "antiferromagnetic", "kind_of_order_is_decided_in_this_method": false}, "notes_on_the_results": {"notes": ["Within 1.5 eV of the Fermi level the density of states, per eV and atom and averaged over about 0.1 eV, is highest (1.56) at +1.40 eV. Unaveraged, it is under 0.002, as in a gap or a very light band, from about −2.53 to −1.43 eV.", "The remaining notes are on the crystal's structure and ground state.", "The magnetic order is undecided, since the states that were compared may fill their orbitals differently.", "The ground state's bands, in r²SCAN, touch or overlap only slightly, and that functional can close a real gap.", "The f electrons can settle in several states here, and a plain start needn't reach the lowest. So after a first relaxation and search of the magnetic orders, our DFT code searched for it, on coarse settings and with no symmetry imposed. The r²SCAN structure and order were then found again, starting from that search's orbitals, which may have less symmetry than the structure that is given. A lower state may still exist, as in a larger cell. The crystal isn't compared with competing phases, since their orbitals weren't searched in that way. The ground state wasn't run with spin–orbit coupling, since such a run can't be started from chosen orbitals here."]}, "run_times": {"this_property": ["Our DFT code, r²SCAN single point with density of states (16 atoms, 175 k-points, 1,400-point k-mesh for the density of states, spin-polarised): 61 min on 4 vCPUs (Intel Xeon)."]}}